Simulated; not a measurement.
{"formula": "C14H16N2O3", "space_group": "P-1", "property": "Bader charges", "method": {"name": "r²SCAN+rVV10, with Bader's analysis of the density", "program": "our DFT code", "known_error": "In our tests on over 100 crystals, our DFT code's and VASP's mean charges of an element differed by 0.01 e in the median, and by about 0.3 e at most, in perchlorates, where our DFT code's match a calculation with all the electrons."}, "notes": ["Sites are numbered by element in the order of the structure's list, and are given only where an element's atoms differ by 0.05 e or more.", "A Bader charge is not an oxidation state: in a salt it's usually smaller, and in an alloy it also counts how the atoms share the space.", "Our own script averages the atoms' charges, and gives any maximum of the density on a bond between two like atoms of a non-metal or metalloid to those atoms.", "The remaining notes are on the crystal's structure and ground state.", "In a crystal of molecules, the gap in r²SCAN+rVV10 was typically 35 to 45% narrower than by G₀W₀ in our tests."], "values": {"mean_charges_e": {"C": 0.31, "H": 0.05, "O": -1.17, "N": -0.84}, "charges_of_unlike_sites_e": {"C1": -0.01, "C2": 0.56, "C3": 0.44, "C4": 0.56, "C5": -0.03, "C6": 0.45, "C7": -0.01, "C8": 0.56, "C9": 0.01, "C10": -0.02, "C11": 1.43, "C12": 0.0, "C13": 0.36, "C14": 0.03, "H1": 0.02, "H2": 0.04, "H3": 0.05, "H4": 0.04, "H5": 0.05, "H6": 0.08, "H7": 0.04, "H8": 0.07, "H9": 0.13, "H10": 0.07, "H11": 0.03, "H12": 0.07, "H13": 0.06, "H14": 0.04, "H15": 0.04, "H16": 0.02, "O1": -1.16, "O2": -1.15, "O3": -1.21, "N1": -0.76, "N2": -0.91}, "mean_basin_volumes_Å3": {"C": 9.2, "H": 6.3, "O": 15.1, "N": 12.8}}, "structure": {"cell": {"a": 7.411, "b": 8.313, "c": 11.411, "alpha": 69.87, "beta": 84.88, "gamma": 66.7}, "sites": [["C", "2i", 0.0001, 0.1291, 0.1325], ["C", "2i", 0.1263, 0.6841, 0.9524], ["C", "2i", 0.2046, 0.2561, 0.7133], ["C", "2i", 0.2344, 0.5009, 0.5406], ["C", "2i", 0.2411, 0.5247, 0.9197], ["C", "2i", 0.2504, 0.932, 0.5418], ["C", "2i", 0.2516, 0.4078, 0.4579], ["C", "2i", 0.2518, 0.6751, 0.4974], ["C", "2i", 0.285, 0.4846, 0.3316], ["C", "2i", 0.2916, 0.7477, 0.3733], ["C", "2i", 0.3049, 0.373, 0.2516], ["C", "2i", 0.3075, 0.6535, 0.2907], ["C", "2i", 0.3267, 0.3859, 0.0296], ["C", "2i", 0.4645, 0.1906, 0.0511], ["H", "2i", 0.088, 0.9398, 0.8048], ["H", "2i", 0.0858, 0.0394, 0.0796], ["H", "2i", 0.0987, 0.141, 0.1918], ["H", "2i", 0.0865, 0.2463, 0.6687], ["H", "2i", 0.1415, 0.0349, 0.4664], ["H", "2i", 0.1766, 0.2326, 0.8118], ["H", "2i", 0.2279, 0.9759, 0.6231], ["H", "2i", 0.2365, 0.2757, 0.4884], ["H", "2i", 0.2567, 0.5145, 0.8271], ["H", "2i", 0.3111, 0.8781, 0.3409], ["H", "2i", 0.3472, 0.1542, 0.7011], ["H", "2i", 0.3367, 0.712, 0.1944], ["H", "2i", 0.3979, 0.9157, 0.5102], ["H", "2i", 0.3988, 0.0923, 0.1033], ["H", "2i", 0.4018, 0.8446, 0.8958], ["H", "2i", 0.5045, 0.1726, 0.9608], ["O", "2i", 0.202, 0.4392, 0.6634], ["O", "2i", 0.2293, 0.7581, 0.5834], ["O", "2i", 0.3554, 0.2039, 0.2929], ["N", "2i", 0.1413, 0.6496, 0.0738], ["N", "2i", 0.2651, 0.4654, 0.122]], "relaxed_in": "r²SCAN+rVV10", "starting_structure": "a measured one from the Crystallography Open Database"}, "ground_state": {"method": "r²SCAN+rVV10", "program": "our DFT code", "energy_above_hull_meV_per_atom": 222, "magnetic_order": "none"}, "notes_on_the_results": {"notes": ["The remaining notes are on the crystal's structure and ground state.", "Its volume ends 5% smaller than in the measured structure from which it began. The calculation leaves out thermal and zero-point expansion."]}, "run_times": {"this_property": ["Our DFT code, r²SCAN+rVV10 single point with Bader charges (70 atoms, 75 k-points): 44 s on 16 vCPUs (Intel Xeon)."]}}